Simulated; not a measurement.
{"formula": "Mg2C3", "space_group": "C2/m", "property": "point defect", "of": {"defect": "P on C's site", "site": ["C", "4i", 0.1957, 0, 0.2386]}, "method": {"name": "HSE06 supercell at one k-point, with the atoms held where r²SCAN left them after a search in PBEsol, and corrected for its size", "program": "VASP 6.6.1, with our DFT code for the band gap and the permittivities, and pydefect 0.10.1 for the correction", "known_error": "Twenty donors' levels were 0.13 eV from measured ones on average, but the eight deeper than 0.1 eV were 0.3 off and the worst 1.2."}, "notes": ["Charges from +1 to −1 were calculated, in a supercell of 80 atoms whose images lie 9.6 Å apart. There, at one mean-value k-point, away from Γ, VASP relaxed nine defect structures with PBEsol, and then, with r²SCAN, the best at each charge that the defect held. A relaxation stops, often at its first step in the second functional, once it is predicted to gain under 4 meV more in the first or 8 meV in the second, and that gain is counted. One that runs out of steps may have up to 50 meV left. The size correction (after Kumagai and Oba) uses a static permittivity of 13 to 20 by axis. Of two sites it is on the one that is lowest at a charge of +1, by 1.51 eV in PBEsol. Its other charges were started only there, and on another site its levels may differ.", "Only the nearest neighbours are listed, so longer bonds may be left out.", "The remaining notes are on the crystal's structure and ground state.", "The gap in r²SCAN is typically 20 to 30% too narrow, by our tests."], "caution": "Some of these results are doubtful; see the notes after them.", "structure": {"cell": {"a": 4.773, "b": 4.678, "c": 5.012, "beta": 104.31}, "sites": [["Mg", "4i", 0.3083, 0, 0.6984], ["C", "2a", 0, 0, 0], ["C", "4i", 0.1957, 0, 0.2386]], "relaxed_in": "r²SCAN", "starting_structure": "a calculated one from the Materials Cloud three-dimensional crystals database, as copied in the data set Massive Atomic Diversity"}, "values": {"host_band_gap_eV": 2.3, "stable_charges": [1, -1], "further_charges_may_be_stable": true, "transition_levels": [{"charges": "+1/-1", "above_valence_band_eV": 1.22, "below_conduction_band_eV": 1.08}]}, "ground_state": {"method": "r²SCAN", "program": "our DFT code", "energy_above_hull_meV_per_atom": 112, "magnetic_order": "none"}, "notes_on_the_results": {"notes": ["VASP then ran HSE06 on three of the defect's structures and on the perfect cell, with the atoms held. Those are the states that were stable in r²SCAN or might become so, and the hybrid hasn't tested any other charge. The valence-band top is the perfect cell's highest level, moved by r²SCAN's step from its k-point to the true top, and the gap of 2.3 eV is HSE06's by our DFT code.", "As the Fermi level rises through the gap, the defect's charge goes from +1 to −1. (+1/−1) lies 1.22 eV above the valence-band top and 1.08 eV below the conduction-band bottom. It takes more than one electron at once, but there the charge 0 lies 0.09 eV higher, so near that a negative U isn't shown.", "Counting from the valence-band top, the study from r²SCAN's energies, in the same gap, has (+1/−1) at 1.29 eV.", "At a charge of +1, it has 1 C at 1.69 Å, where C had 1 C at 1.32 Å. At a charge of −1, it has 1 C at 2.04 Å, where C had 1 C at 1.32 Å, and one C atom has moved 0.9 Å away from the defect's site.", "At a charge of +1, HSE06 leaves a force of 0.7 eV/Å, net of any in the perfect cell, on an atom, so that state might gain up to some tenths of an eV by relaxing.", "The remaining notes are on the crystal's structure and ground state.", "Another structure of this formula, one from the Materials Project in space group Pnnm, lies 53 meV per atom below the crystal."]}, "run_times": {"this_property": ["Our DFT code, r²SCAN single point (5 atoms, 192 k-points): 5 s on 4 vCPUs (AMD EPYC).", "Our DFT code, HSE06 single point with band energies (5 atoms, 192 k-points, bands at 5 k-points): 20 s on 16 vCPUs (AMD EPYC).", "Our DFT code, r²SCAN single point with band energies (5 atoms, 405 k-points, bands at 4 k-points): 7 s on 4 vCPUs (AMD EPYC).", "Our DFT code, r²SCAN DFPT Γ-point phonons, permittivity and Born charges with their ground state (5 atoms, 288 k-points, further k-points of its own for the field's response): 14 s on 16 vCPUs (AMD EPYC).", "pydefect, finite-size charge corrections, 11 runs: 2 to 3 s each on 4 vCPUs, summing to 32 s.", "Its runs, timed or not, include those on the perfect crystal, and the semilocal search for the defect's structures."]}}